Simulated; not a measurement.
{"formula": "Cu6Au5In", "space_group": "Cmmm", "property": "electric field gradients and quadrupole couplings", "method": {"name": "r²SCAN", "program": "dft", "known_error": "In our tests on 74 crystals, 83 quadrupole couplings of various elements lay typically 10% from the measured ones, and within 25% four times in five, though small ones can be far off."}, "notes": ["Spin–orbit coupling is left out, which can move the gradients at and beside Au and In. In our tests it moved some heavy elements' by next to nothing, and Bi's in Bi₂Se₃ by over half."], "caution": "Some of these results are doubtful; see the notes after them.", "values": {"sites": null}, "structure": {"cell": {"a": 4.073, "b": 12.233, "c": 7.133}, "sites": [["Cu", "4k", 0, 0, 0.2427], ["Cu", "8n", 0, 0.3307, 0.2471], ["Au", "2b", 0.5, 0, 0], ["Au", "4i", 0, 0.1666, 0], ["Au", "4j", 0, 0.165, 0.5], ["In", "2c", 0.5, 0, 0.5]], "relaxed_in": "r²SCAN", "starting_structure": "a calculated one from the Alexandria database"}, "ground_state": {"method": "r²SCAN", "program": "dft", "energy_above_hull_meV_per_atom": 30, "magnetic_order": "none"}, "notes_on_the_results": {"notes": ["The gradients are for atoms at rest. Vzz is the tensor's principal value of largest size, in 10²¹ V/m², and η its asymmetry. C_Q is the size of eQVzz/h, for ¹⁹⁷Au, which has spin 3/2 and Q = +547 mb (Stone, IAEA, INDC(NDS)-0833, 2021). A site's number counts its element's sites in the structure's order. None is given as a value, since a gradient at Au didn't settle.", "At Au1, Vzz = +7.72 along c and η = 0.16, so ¹⁹⁷Au has C_Q = 102 MHz and its NQR line at 51.3 MHz. A coarser mesh of k-points changes it by 6%.", "At Au2, Vzz = +7.56 along c and η = 0.10, so ¹⁹⁷Au has C_Q = 100 MHz and its NQR line at 50.1 MHz. A coarser mesh of k-points changes it by 7%.", "The gradient at Au3 didn't settle, since its Vzz of about +0.56 changes by 1.02 on a coarser mesh of k-points.", "By Löwdin's projections, Au1's d orbitals hold 9.75 electrons, and dxy + dx²−y² − (dxz + dyz)/2 − dz² is 0.00, with z along the axis of Vzz; Au2's d orbitals hold 9.76 electrons, and dxy + dx²−y² − (dxz + dyz)/2 − dz² is −0.01, with z along the axis of Vzz. These counts move charge from anions to cations, so they compare only between sites with like neighbours, and to about 0.03 electron. A positive imbalance makes Vzz more positive, but uneven p orbitals, which aren't counted, often outweigh it.", "Vzz at other sites: Cu1 −1.51, Cu2 +1.33, In +1.99.", "At another element's site that isn't called unsure, a coarser mesh of k-points may change the gradient by up to a quarter, or by 0.04 × 10²¹ V/m² where it is small.", "The remaining notes are on the crystal's structure and ground state.", "The crystal's relaxation began in space group P2/m with 12 atoms in the primitive cell, and ended within 0.03 Å of the higher symmetry of space group Cmmm."]}, "run_times": {"this_property": ["r²SCAN single point with electric field gradients (12 atoms, 1,120 k-points, 800 eV cutoff): 71 s on 16 vCPUs (AMD EPYC).", "r²SCAN single point with electric field gradients (12 atoms, 480 k-points, 800 eV cutoff): 2.2 min on 4 vCPUs (AMD EPYC).", "r²SCAN single point (12 atoms, 480 k-points): 64 s on 4 vCPUs (AMD EPYC).", "Together these used 32 vCPU-minutes."]}}